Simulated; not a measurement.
{"formula": "SrCa2Pd6Pt3", "space_group": "R-3m", "property": "Bader charges", "method": {"name": "r²SCAN, with Bader's analysis of the density", "program": "our DFT code", "known_error": "In our tests on over 100 crystals, our DFT code's and VASP's mean charges of an element differed by 0.01 e in the median, and by about 0.3 e at most, in perchlorates, where our DFT code's match a calculation with all the electrons."}, "notes": ["Sites are numbered by element in the order of the structure's list, and are given only where an element's atoms differ by 0.05 e or more.", "A Bader charge is not an oxidation state: in a salt it's usually smaller, and in an alloy it also counts how the atoms share the space.", "Our own script averages the atoms' charges, and gives any maximum of the density on a bond between two like atoms of a non-metal or metalloid to those atoms.", "Electrons between the atoms, as in an electride, count as an atom's unless the density has a maximum there.", "The values leave out spin–orbit coupling."], "structure": {"cell": {"a": 5.422, "c": 26.325}, "sites": [["Sr", "3a", 0, 0, 0], ["Ca", "6c", 0, 0, 0.141], ["Pd", "18h", 0.1654, 0.8346, 0.2488], ["Pt", "3b", 0, 0, 0.5], ["Pt", "6c", 0, 0, 0.3322]], "relaxed_in": "r²SCAN", "starting_structure": "a calculated one from the Open Quantum Materials Database"}, "values": {"mean_charges_e": {"Sr": 1.43, "Ca": 1.4, "Pd": -0.39, "Pt": -0.63}, "charges_of_unlike_sites_e": {"Pt1": -0.86, "Pt2": -0.52}, "mean_basin_volumes_Å3": {"Sr": 17.3, "Ca": 13.3, "Pd": 19.3, "Pt": 21.2}}, "ground_state": {"method": "r²SCAN", "program": "our DFT code", "energy_above_hull_meV_per_atom": 66, "magnetic_order": "none"}, "run_times": {"this_property": ["Our DFT code, r²SCAN single point with Bader charges (12 atoms, 500 k-points): 45 s on 4 vCPUs (Intel Xeon)."]}}